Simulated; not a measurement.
{"formula": "Ti2Fe2RhPtGa2", "space_group": "P-4m2", "property": "magnetic ground state among collinear orders", "method": {"name": "r²SCAN", "program": "dft", "known_error": "On metals of V to Ni other than oxides and halides in our tests, it told rightly whether a magnet has a net moment or is an antiferromagnet in 82 of 96, made strong magnets' net moments 14% too large on average, and gave moments to 13 of 22 that have no magnetic order. Its competing phases and elements may have used any of our builds. Put on one zero, their energies agreed within 0.13 meV per atom in nine of ten, but about one magnetic run in fifty ended in another state."}, "notes": ["The moments are spins alone, and a site's is that within a sphere whose radius is about 0.4 of its atom's shortest bond.", "A label such as Fe1 counts that element's sites, in the structure's order.", "The values with spin–orbit coupling rest on a further run, with no atom moved and the spins started along c. All the others leave it out.", "r²SCAN puts the magnetic metals Cr, Fe and Co too low in energy beside many of their compounds, so one that has been made can seem unstable, most of all where that element is among its competing phases.", "Plain r²SCAN's moments in the antiferromagnetic metals that we tested were about right where the measured ones are large, but 1 to 2 μB too high where those are about 2 μB or less. Plain r²SCAN also gives moments, small or large, to many metals that have no magnetic order."], "caution": "Some of these results are doubtful; see the notes after them.", "values": {"magnetic_order": "antiferromagnetic", "kind_of_order_is_decided_in_this_method": true, "net_moment_μB_per_formula_unit": 0.0, "site_moments_μB": {"Ti": [0.16, -0.16, 0.0], "Fe1": [1.6, -1.6], "Fe2": [2.1, -2.1], "Rh": [0.14, -0.14], "Pt": [0.05, -0.05]}, "with_spin_orbit": {"sizes_of_spin_moments_μB": {"Ti": {"from": 0.0, "to": 0.16}, "Fe": {"from": 1.63, "to": 2.13}}}, "without_it_on_the_same_k_points": {"sizes_of_spin_moments_μB": {"Ti": {"from": 0.0, "to": 0.16}, "Fe": {"from": 1.63, "to": 2.13}}}, "list_of_orders": [{"order": "the ground state's order (spins opposed in half of the Fe1–Fe1 pairs at 4.21 Å, all of the Fe2–Fe2 pairs at 4.21 Å, half of the Fe1–Fe2 pairs at 4.27 Å and none of the Fe1–Fe1 pairs at 6.12 Å)", "energy_meV_per_magnetic_atom": -106}, {"order": "spins opposed in half of the Fe1–Fe1 pairs at 4.21 Å, half of the Fe2–Fe2 pairs at 4.21 Å, 3/4 of the Fe1–Fe2 pairs at 4.27 Å and none of the Fe1–Fe1 pairs at 6.12 Å", "energy_meV_per_magnetic_atom": -96}, {"order": "spins opposed in none of the Fe1–Fe1 pairs at 4.21 Å, none of the Fe2–Fe2 pairs at 4.21 Å, all of the Fe1–Fe2 pairs at 4.27 Å and none of the Fe1–Fe1 pairs at 6.12 Å", "energy_meV_per_magnetic_atom": -92}, {"order": "spins opposed in all of the Fe1–Fe1 pairs at 4.21 Å, all of the Fe2–Fe2 pairs at 4.21 Å, half of the Fe1–Fe2 pairs at 4.27 Å and none of the Fe1–Fe1 pairs at 6.12 Å", "energy_meV_per_magnetic_atom": -82}, {"order": "parallel spins (1.1 to 1.5 μB on Fe)", "energy_meV_per_magnetic_atom": 0}]}, "structure": {"cell": {"a": 4.225, "c": 6.109}, "sites": [["Ti", "2g", 0, 0.5, 0.2451], ["Fe", "1a", 0, 0, 0], ["Fe", "1c", 0.5, 0.5, 0.5], ["Rh", "1b", 0.5, 0.5, 0], ["Pt", "1d", 0, 0, 0.5], ["Ga", "2g", 0, 0.5, 0.7535]], "relaxed_in": "r²SCAN", "starting_structure": "a calculated one from the Open Quantum Materials Database"}, "ground_state": {"method": "r²SCAN", "program": "dft", "energy_above_hull_meV_per_atom": 52}, "notes_on_the_results": {"notes": ["By their coarse meshes of k-points, the list's energies can be several meV off.", "Spins are opposed in half of the Fe1–Fe1 pairs at 4.23 Å and in all of the Fe2–Fe2 pairs at 4.23 Å.", "This is the lowest state found from 19 collinear starts. The list's distances and energies, per Fe, are from rougher runs with fewer k-points, on the structure relaxed from parallel spins. With the two compared states relaxed and with the full k-points, this state lies 106 meV per Fe below parallel spins. The list leaves out further states, from −54 up.", "In its magnetic order, a distortion shifts atoms by up to 0.01 Å, which is averaged out in the structure that is given."]}}